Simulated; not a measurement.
{"formula": "Sc5C", "space_group": "R-3m", "property": "electron–phonon coupling and superconductivity", "method": {"name": "An attempt at harmonic phonons and their coupling to the electrons by linear response in r²SCAN, without spin–orbit coupling, and then at the isotropic Eliashberg equations, with an assumed μ* of 0.13, the conventional value (arXiv:cond-mat/9604124), which we take at the phonons' root mean square energy", "program": "dft", "known_error": "In our tests on 39 superconductors it gave 0.3 to 5.5 times the measured transition temperature, and typically 1.3 times, on 20 its λ was typically 1.5 times the value inferred from experiment, and a few metals that hardly superconduct, or don't, got transitions of up to 12 K."}, "notes": ["Spin fluctuations are left out, and if they are strong here they would lower the transition, or remove it.", "The remaining notes are on the crystal's structure and ground state.", "r²SCAN can give a metal moments that are too large, or that the real one lacks, and can choose the wrong order."], "caution": "Some of these results are doubtful; see the notes after them.", "structure": {"cell": {"a": 3.326, "c": 40.743}, "sites": [["Sc", "3a", 0, 0, 0], ["Sc", "6c", 0, 0, 0.1967], ["Sc", "6c", 0, 0, 0.3985], ["C", "3b", 0, 0, 0.5]], "relaxed_in": "r²SCAN", "starting_structure": "a calculated one, made by putting other elements into a structure from the Materials Project or the Crystallography Open Database and relaxing it with the learned potential PET-OMat"}, "values": {"electron_phonon_coupling_lambda": null, "superconducting_temperature_K": null}, "ground_state": {"method": "r²SCAN", "program": "dft", "energy_above_hull_meV_per_atom": 38, "magnetic_order": "ferromagnetic", "kind_of_order_is_decided_in_this_method": false}, "notes_on_the_results": {"notes": ["No value is given. The ground state has moments, which a run in PBEsol didn't keep, and this calculation is of the crystal without them.", "The run's numbers follow all the same. They may be far off.", "The DFT code relaxed the crystal again in r²SCAN, where its volume is 0.5% smaller. Linear response gave its harmonic phonons and their coupling to the electrons, on a mesh that stands for a supercell 13 Å wide. The electrons' smearing of 0.4 eV, with which the phonons were calculated, can hide a weak charge-density wave. For the sums over the Fermi surface, the phonons and their coupling were interpolated onto a much denser mesh.", "Coupling: λ = 0.68, with 1.44 states per eV per atom at r²SCAN's Fermi level. The density of states is averaged over much less than 0.1 eV, and a mean over that range differs from it. The phonons that couple have a logarithmic mean of 15.3 meV and a root mean square of 19.2 meV, so λ⟨ω²⟩ = 252 meV². That product goes inversely as the mass of the atoms that move, so it weighs light atoms most, and compares the strength of scattering only between crystals of like masses. The highest phonon is 74.9 meV.", "Phonons under 15.8 meV give half of λ. By wavevector, the 40% of the zone that couples most strongly gives half. The three lowest of the 18 branches give 46%. By the atoms that move, Sc gives 0.66 and C gives 0.02.", "Transition: the isotropic Eliashberg equations give 4.0 K with an assumed repulsion of μ* = 0.13 at the phonons' root mean square energy, 5.5 K with 0.10 and 2.8 K with 0.16. McMillan's formula gives 4.3 K, and Allen and Dynes's 4.5 K.", "The anisotropic equations, which let the gap vary over the Fermi surface as it can in a clean crystal, and follow the density of states away from the Fermi level, give 4.4 K. At a quarter of that temperature, the middle 90% of the states at the Fermi level have gaps of 0.46 to 0.76 meV, a spread of 46% of their mean.", "The coupling makes the electrons 1 + λ = 1.68 times as heavy, and with that their heat capacity over the temperature is γ = 34.19 mJ/(mol K²) per formula unit. The bands alone give a plasma energy of E = 2.4 eV and a Fermi speed of v = 0.18 × 10⁶ m/s, in the mean over directions. Without defects, the London penetration depth is then ħc√(1 + λ)/E = 106 nm. Mitrović's fit gives a superconducting gap of Δ = 0.617 meV for the isotropic transition, and so a coherence length of ħv/(πΔ(1 + λ)) = 37.1 nm.", "With an eighth of the points on the mesh for the Fermi surface, λ comes out within 1%, and the transition within 0.1 K. The full mesh's density of states is within 3% of the converged one. The phonons' own mesh wasn't refined. At q = (0, 0, 1.5) and q = (0.5, 0, 0.5) in the reciprocal axes of the cell that is given, where a distortion would double the primitive cell, the phonons are merely interpolated, so an instability there could be missed.", "The remaining notes are on the crystal's structure and ground state.", "The magnetic order is undecided, since the lowest states are too close to rank with confidence."]}, "run_times": {"this_property": ["r²SCAN single point, 2 runs (6 atoms): 8 s (100 k-points) and 20 s (675 k-points) on 4 vCPUs (Intel Xeon).", "r²SCAN relaxation (6 atoms, 361 k-points, 5 steps): 15 s on 4 vCPUs (Intel Xeon Platinum 8488C).", "r²SCAN DFPT electron–phonon coupling with its ground state, Boltzmann resistivity and Eliashberg equations (6 atoms, 432 k-points, 16-point q-mesh, 3,456-point fine k- and q-mesh): 8.6 min on 60 vCPUs (AMD EPYC).", "Together these used 8.7 vCPU-hours."]}}